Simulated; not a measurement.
{"formula": "PbUO4", "space_group": "Pbcm", "property": "refractive index and optical absorption", "method": {"name": "r²SCAN by independent particles, moved to HSE06's gap, without excitons, local fields, phonons or spin–orbit coupling", "program": "dft", "known_error": "In our tests on 54 crystals with direct gaps over 1.2 eV, it missed the refractive index measured below the gap by 3% on average, while Abbe numbers were about a quarter too high, and absorption near the edge was often only half the measured."}, "notes": ["With an empty 5f shell, the real absorption can begin far under HSE06's gap. UO₃'s begins about 1 eV under it (Wei et al., Chem. Sci. 16, 6744, 2025), and uranyl salts absorb from 2.5 eV (Skrodzki et al., Sci. Rep. 8, 11629, 2018), though our HSE06 gives UO₂F₂ a gap of 5.0 eV. If p, d or f levels of Pb and uranium form a band edge, spin–orbit coupling mixes them, which can brighten a weak or forbidden transition, though not one that parity forbids, and can shrink the spread between polarisations. r²SCAN misplaces the f levels of uranium, so the transitions from or to them are unreliable.", "The onsets share the error of HSE06's gap. In our three tests on gaps that end in an empty f level, HSE06 without spin–orbit coupling lay 0 to 1.1 eV above the measured optical gap.", "Coordinates of k are in the reciprocal axes of the conventional cell.", "The remaining notes are on the crystal's structure and ground state.", "Where empty 5f levels set the gap, that in r²SCAN can be far narrower than a hybrid functional's, and we haven't tested it against measurement.", "With spin–orbit coupling a gap in r²SCAN is usually too narrow, so it needn't be nearer the real one than the gap without."], "caution": "Some of these results are doubtful; see the notes after them.", "values": {"refractive_index_at_long_wavelengths": 2.23, "electronic_permittivity": 4.99, "refractive_index_at_589_nm": 2.31, "refractive_index_at_589_nm_by_polarisation": {"along a": 2.35, "along b": 2.31, "along c": 2.25}, "birefringence_at_long_wavelengths": 0.103, "birefringence_at_589_nm": 0.099, "abbe_number": 23, "onset_of_direct_absorption_at_1_per_μm_eV": 3.82, "onset_above_band_gap_eV": 0.68, "onset_of_direct_absorption_at_10_per_μm_eV": 4.33, "direct_absorption_at_589_nm_per_μm": 0, "efficiency_of_an_ideal_solar_cell_0.5_μm_thick_by_direct_absorption_percent": 0.8}, "structure": {"cell": {"a": 5.586, "b": 7.98, "c": 8.248}, "sites": [["Pb", "4d", 0.4947, 0.2049, 0.25], ["U", "4a", 0, 0, 0], ["O", "4c", 0.8425, 0.25, 0], ["O", "4d", 0.1357, 0.0395, 0.25], ["O", "8e", 0.2963, 0.0863, 0.5782]], "relaxed_in": "r²SCAN", "starting_structure": "a calculated one from the Materials Project"}, "ground_state": {"method": "r²SCAN", "program": "dft", "energy_above_hull_meV_per_atom": 0, "magnetic_order": "none"}, "notes_on_the_results": {"notes": ["Every transition is moved up by 1.47 eV, which makes the least direct gap 3.17 eV, as in HSE06. The band gap in HSE06 is 3.14 eV, and without phonons nothing is absorbed between the two.", "The transition across r²SCAN's least direct gap, at the zone-boundary point k = (0.5, 0, 0), is forbidden or nearly so: its Kane energy 2|p|²/m is under 0.01 eV. The first transition at that point whose mean Kane energy is 1 eV or more lies 2.87 eV higher.", "Direct absorption that is under 1 per μm, but can still matter in a thick piece, begins at the least direct gap of 3.17 eV.", "Some polarisation reaches 1 per μm at 3.61 eV, and at 3.97 eV all of them do, a spread of 0.36 eV. By axis, it is first reached at 3.61 eV along a, 3.97 eV along b and 3.81 eV along c.", "Up to 10 eV, the mean ε₂, smoothed, has a peak of 8.7 at 8.1 eV.", "Sunlight (AM1.5G) offers 1.2 mA/cm² above the band gap of 3.14 eV, of which a film 500 nm thick on a mirror, with no reflection at its front, absorbs 0.3. With only the radiative loss of a perfect absorber with that gap, a film's efficiency would be 0.8%.", "Spin–orbit coupling, which is left out, narrows the least direct gap by 0.34 eV, and may move the onsets by as much. A solar cell's efficiency could be far from this one."]}, "run_times": {"this_property": ["HSE06 single point with band energies (24 atoms, 36 k-points, bands at 6 k-points): 4.2 min on 16 vCPUs (AMD EPYC).", "r²SCAN single point with independent-particle optics, 2 runs (24 atoms, 48 k-points): 35 s (1 k-point for the optics, 84 empty bands) and 12 min (125 empty bands) on 4 vCPUs (AMD EPYC).", "Together these used 2.0 vCPU-hours."]}}